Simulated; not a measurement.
{"formula": "Sr2ZnSi", "space_group": "Amm2", "property": "magnetic moments under pressure", "method": {"name": "r²SCAN, from cells of slightly less and more volume with the shape and atoms relaxed, at 0 K", "program": "dft", "known_error": "In our tests of r²SCAN on three strongly magnetic metals, the net moment's fall with pressure was within 12% of the measured one in two of them, but three times too small in YFe₂, and in 29 crystals whose d ln m/d ln V was 1 or more, another meta-GGA found no magnetic order in half, and typically differed by a factor of two in the rest."}, "caution": "The crystal's structure or ground state is in some doubt; see the notes after the results.", "values": {"log_moment_slope_with_log_volume": 0.74, "hydrostatic_bulk_modulus_GPa": 34.4}, "structure": {"cell": {"a": 4.333, "b": 4.674, "c": 11.742}, "sites": [["Sr", "2a", 0, 0, 0], ["Sr", "2b", 0.5, 0, 0.2812], ["Zn", "2a", 0, 0, 0.6894], ["Si", "2b", 0.5, 0, 0.5775]], "relaxed_in": "r²SCAN", "starting_structure": "a calculated one from the Alexandria database"}, "ground_state": {"method": "r²SCAN", "program": "dft", "energy_above_hull_meV_per_atom": 46, "magnetic_order": "ferromagnetic", "kind_of_order_is_decided_in_this_method": false}, "notes_on_the_results": {"notes": ["With 2% less and more volume (steps of 0.02 in ln V), and the shape and atoms relaxed, in the same magnetic order, the pressure changes by +0.72 and −0.65 GPa, which is a bulk modulus of 34.4 GPa. Each 1% of volume changes a by 0.22%, b by 0.29% and c by 0.49%.", "The integral of the spin density's size, which is 0.10 μB per atom, changes by −1.47% when squeezed and by +1.50% when stretched, so d ln m/d ln V is 0.74. The net moment changes by +0.001 and −0.001 μB per formula unit.", "The remaining notes are on the crystal's structure and ground state.", "Another structure of this formula, one from Alexandria in space group P2_1/m, lies 17 meV per atom below the crystal.", "The magnetic order is undecided, since no order with opposed spins was tried. DFT often gives a metal weak moments that the real one lacks, so this one's may not be real."]}, "run_times": {"this_property": ["r²SCAN relaxation in a fixed cell, 6 runs (4 atoms, 1,760 k-points, spin-polarised): from 31 s to 54 s (both of those: 3 steps) on 16 vCPUs (Intel Xeon), summing to 4.2 min."]}}